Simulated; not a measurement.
{"formula": "KBa2Ta3O10", "space_group": "P4/mmm", "property": "effective masses", "method": {"name": "r²SCAN without spin–orbit coupling or phonons, as the bare bands' conductivity masses, averaged over each edge's carriers at 300 K", "program": "The DFT code and BoltzTraP2 26.3.1", "known_error": "In our tests against HSE06 with spin–orbit coupling, r²SCAN's mean masses were 8% off for the electrons of 12 semiconductors and 13% off for the holes of nine, which were mostly too light."}, "notes": ["A carrier's mass is the harmonic mean over directions.", "The distance to the next band is the least at one k-point, among the states within 0.1 eV of the edge.", "Values are capped at 50 mₑ. A heavier mass is only rough, and the interpolation's noise can make it far too light.", "The remaining notes are on the crystal's structure and ground state.", "The gap in r²SCAN is typically 20 to 30% too narrow, by our tests."], "values": {"electron_mass_mₑ": 0.45, "electron_masses_by_direction_mₑ": {"in the ab plane": 0.3, "along c": "over 50"}, "electron_density_of_states_mass_mₑ": 0.87, "effective_density_of_conduction_states_at_300_K_per_cm3": 2e+19, "conduction_bottom_at": "Γ", "distance_to_the_next_conduction_band_eV": 0.64, "hole_mass_mₑ": 2.2, "hole_masses_by_direction_mₑ": {"in the ab plane": 1.5, "along c": "over 50"}, "hole_density_of_states_mass_mₑ": 4.0, "effective_density_of_valence_states_at_300_K_per_cm3": 2e+20, "valence_top_at": "A", "distance_to_the_next_valence_band_eV": 0.0}, "structure": {"cell": {"a": 3.945, "c": 15.696}, "sites": [["K", "1a", 0, 0, 0], ["Ba", "2g", 0, 0, 0.3539], ["Ta", "1d", 0.5, 0.5, 0.5], ["Ta", "2h", 0.5, 0.5, 0.2043], ["O", "2e", 0, 0.5, 0.5], ["O", "2h", 0.5, 0.5, 0.092], ["O", "2h", 0.5, 0.5, 0.3742], ["O", "4i", 0, 0.5, 0.2303]], "relaxed_in": "r²SCAN", "starting_structure": "a calculated one, made by putting other elements into a structure from the Materials Project or the Crystallography Open Database and relaxing it with the learned potential PET-OMat"}, "ground_state": {"method": "r²SCAN", "program": "dft", "energy_above_hull_meV_per_atom": 37, "magnetic_order": "none"}, "notes_on_the_results": {"notes": ["Electrons, whose edge lies at Γ: 0.30 mₑ in the ab plane and over 100000 along c, with a harmonic mean of 0.45. Their density-of-states mass, with all bands and valleys, is 0.87 mₑ. At the edge's own wavevector, the next band lies 0.66 eV higher. Among the states within 0.1 eV of the edge, that vertical distance falls to about 0.64 eV.", "Holes, whose edge lies at A: 1.49 mₑ in the ab plane and over 3800 along c, with a harmonic mean of 2.24. Their density-of-states mass, with all bands and valleys, is 4.02 mₑ. Two bands meet at the edge, to within 5 meV."]}, "run_times": {"this_property": ["r²SCAN single point with band energies, 2 runs (16 atoms, 32 k-points): 4 s (bands at 2 k-points) and 8 s (bands at 40 k-points) on 4 vCPUs (AMD EPYC).", "r²SCAN single point with band energies, 5 runs (16 atoms, 32 k-points): from 6 s (bands at 128 k-points) to 26 s (bands at 132 k-points) on 16 vCPUs, summing to 80 s.", "BoltzTraP2, band interpolation and Boltzmann transport (16 atoms, 5 bands, 353 irreducible k-points): 14 s on 4 vCPUs (AMD EPYC).", "Together these used 23 vCPU-minutes."]}}